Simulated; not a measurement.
{"property": "core-level binding energies and their shifts (XPS)", "surface": "bare RuAl(110)", "species": "NO (nitric oxide), after a reaction on the surface. It is split into N (bonded to the surface's Al and Ru) and O (bonded to the surface's Al and Ru). Within the adsorbate 1 N–O bond opened.", "structure_from": "r²SCAN+rVV10 in our DFT code relaxed it, after a search with a learned potential. That search was for the whole adsorbate and met this product on the way, so other products may lie lower, and the barrier to it wasn't calculated. In that functional it lies at -5.08 eV from the clean slab and the free adsorbate.", "series": ["Core levels of the products of the adsorption of light diatomic gases on bare RuAl(110), changing the molecule", "Core levels of the products of the adsorption of NO on bare silicides and aluminides, changing the compound"], "slab": "The slab was cut from the bulk crystal, with 4 atomic layers. The lowest 2 are held at the bulk's places. Here its cell has 32 Ru, 32 Al, N and O in all, on 1.00 nm², which makes 1.00 of the added species per nm².", "definition": "A binding energy is the energy that takes one electron out of that atom's core shell, with the other electrons relaxed and the nuclei held, as in the main line of an X-ray photoelectron spectrum (XPS). It counts from the Fermi level. For a shift from a gas, the clean face's work function is added. A shift is this line less the other, so that a positive one is a higher binding energy. Its initial-state part is the change in the depth of the shell's Kohn–Sham level without a hole, and its final-state part is the rest, which is negative where the hole is better screened. Satellites, multiplets and vibrations are left out.", "method": "Plane-wave PAW DFT in VASP 6.6.1, in r²SCAN, RPBE and PBEsol, all on that one structure, with a cutoff of 450 eV, real-space projectors, Gaussian smearing of 0.15 eV, a Γ-centred 3×3 mesh, and the Coulomb kernel cut off across the vacuum. The PAW files are Ru, Al_GW, N_GW and O. Each energy is the difference of two self-consistent total energies, with and without the hole (ΔSCF). The hole is spherical and has no spin, and the rest of the core is frozen. The runs have no spin. The electron goes to the Fermi level. Our own classical correction, for a charge and its mirror image with the calculated dipole, takes out the repulsion of the hole's periodic images. Charges are Bader's, from critic2, and count the hole's own. They're only a rough guide to a shift, since a hole makes its atom's basin swell, and the border between two atoms of one element moves easily. So a species' gain of Bader electrons overstates what the hole draws from the slab, most of all where its atom is bonded to the surface. A bond here is a distance within about 0.4 Å of the sum of two covalent radii.", "scale": "The calculation gives only differences, so each functional is made to match one measured line of each element, which no shift depends on: O 1s at 539.9 eV in H2O gas (as given by Ozaki et al., 2016); N 1s at 405.52 eV in NH3 gas (as given by Jana and Herbert, 2023); Ru 3d5/2 at 280 eV from the Fermi level in ruthenium (as given by the X-Ray Data Booklet); Al 2p3/2 at 72.7 eV from the Fermi level in aluminium (as given by Preobrajenski et al., 2021).", "known_errors": "Our lab check was on faces of metals, clean and with atoms or small molecules. r²SCAN missed 19 measured shifts of the substrate's own top atoms by 0.07 eV on average, or 20% of their mean size (RPBE by 0.06 eV and PBEsol by 0.06 eV), and by 0.1 at most, and had the right sign in 15 of the 15 of 0.2 eV or more. It missed 34 binding energies by 0.20 eV on average, or 0.05% (RPBE by 0.26 eV and PBEsol by 0.27 eV), and by 0.7 at most. In a change of those from one species or surface to another it missed by 0.29 eV, or 23% of the changes' mean size. That met our own marks. It had no case like this one, with such a species on this sort of substrate, so these values' errors may be larger. The scale of Ru and Al is set in a metallic crystal, and carries over to other materials less well. On such scales r²SCAN's binding energies of gases were off from measurements by -0.1 to +0.1 eV for Sn, -1.2 to -0.3 eV for Ti, -1.1 to -0.3 eV for Cr, +0.3 to +0.4 eV for Fe and +0.2 to +0.9 eV for Co (at most 0.3%), and no other element was tested. A distance between such a line and another element's has that error too, and shifts between like compounds should be surer. On the molecules by which we chose the PAW files, r²SCAN's shifts differed on average from those of all-electron PySCF, whose whole core relaxes, by 0.03 eV for O (2%; 8 molecules; 0.05 eV in the final-state part alone), 0.04 eV for N (1%; 8 molecules; 0.02 eV in the final-state part alone), 0.34 eV for Ru (5%; 3 molecules; 0.07 eV in the final-state part alone) and 0.15 eV for Al (6%; 6 molecules; 0.09 eV in the final-state part alone). In tests on Al, Cu or Ru, a line moved by 0.02 eV on average and 0.07 at most with the holes twice as far apart, at the same coverage (6 holes, in PBEsol); by 0.01 eV on average and 0.02 at most with a finer k-mesh (6 holes, in PBEsol); by 0.04 eV on average and 0.14 at most with a cutoff of 600 eV and exact projectors (6 holes, in r²SCAN). At the top of a tall species the holes' distance moved one by 0.11 eV. No thicker slab of a metal was tested. No shift of a surface species from a free molecule was checked against measurements, and such a one also has the error of the face's vacuum level. The lines are for this coverage, and include the field of the species in the other cells. In three PBEsol tests outside metals, a quarter of the coverage moved a line by 0.14 to 0.37 eV, or 14 to 27% of the species' change to the vacuum level. A line also depends on its structure: bonds 0.02 Å shorter moved one molecule's Hf 4f by 0.22 eV.", "not_calculated": "The lines of 2 further sorts of atom in or beside the species.", "substrate": {"about": "Its own lines are of a hole in a supercell of 128 atoms of the bulk crystal, at the slab's calculated lattice. The scales' crystals have lattices of their own, so even a pure metal's line can differ a little from the one that sets its scale.", "binding_energy_eV": {"Ru 3d5/2": {"r²SCAN": 278.67, "RPBE": 278.71, "PBEsol": 278.68}, "Al 2p3/2": {"r²SCAN": 71.62, "RPBE": 71.71, "PBEsol": 71.67}}, "clean_face's_work_function_eV": {"r²SCAN": 4.75, "RPBE": 4.58, "PBEsol": 4.8}, "work_function_with_the_species_in_r²SCAN_eV": 4.98}, "lines": [{"line": "O 1s", "atom": "O1", "which_is": "O, bonded to 2 Al and 2 Ru of the surface", "atoms_like_it_with_itself": 1, "bond_lengths_ang": {"surface Al": [1.81, 1.83], "surface Ru": [2.26, 2.47]}, "height_over_the_clean_face's_outermost_heavy_atom_ang": 1.1, "binding_energy_eV": {"r²SCAN": 529.55, "RPBE": 529.61, "PBEsol": 529.81}, "shifts": [{"from": "free H2O's O bonded to 2 H", "eV": {"r²SCAN": -5.6, "RPBE": -5.71, "PBEsol": -5.3}, "initial-state_part_in_r²SCAN_eV": 0.24, "final-state_part_in_r²SCAN_eV": -5.84}], "in_r²SCAN": {"bader_charge_without_and_with_the_hole_e": [-1.44, -0.93], "species'_gain_of_bader_electrons_with_the_hole": 0.52, "correction_for_the_hole's_images_already_included_eV": 0.0}}, {"line": "N 1s", "atom": "N2", "which_is": "N, bonded to 2 Ru and Al of the surface", "atoms_like_it_with_itself": 1, "bond_lengths_ang": {"surface Ru": [1.83, 1.87], "surface Al": [2.01]}, "height_over_the_clean_face's_outermost_heavy_atom_ang": 1.1, "binding_energy_eV": {"r²SCAN": 396.87, "RPBE": 396.97, "PBEsol": 397.19}, "shifts": [{"from": "free NH3's N bonded to 3 H", "eV": {"r²SCAN": -3.9, "RPBE": -3.97, "PBEsol": -3.54}, "initial-state_part_in_r²SCAN_eV": 2.1, "final-state_part_in_r²SCAN_eV": -6.0}], "in_r²SCAN": {"bader_charge_without_and_with_the_hole_e": [-1.07, -1.06], "species'_gain_of_bader_electrons_with_the_hole": 1.0, "correction_for_the_hole's_images_already_included_eV": 0.0}}, {"line": "Ru 3d5/2", "atom": "Ru3", "which_is": "surface Ru bonded to 6 Al and 4 Ru, and to N and O of the species", "atoms_like_it_with_itself": 1, "bond_lengths_ang": {"Al": [2.57, 2.61, 2.63, 2.65, 2.67, 2.7], "Ru": [2.89, 2.93, 2.99, 3.0], "species N": [1.87], "species O": [2.47]}, "height_over_the_clean_face's_outermost_heavy_atom_ang": 0.0, "binding_energy_eV": {"r²SCAN": 279.38, "RPBE": 279.38, "PBEsol": 279.37}, "shifts": [{"from": "the substrate's own line", "eV": {"r²SCAN": 0.72, "RPBE": 0.68, "PBEsol": 0.69}, "initial-state_part_in_r²SCAN_eV": 0.82, "final-state_part_in_r²SCAN_eV": -0.1}], "in_r²SCAN": {"bader_charge_without_and_with_the_hole_e": [-0.73, -0.79], "correction_for_the_hole's_images_already_included_eV": 0.0}}, {"line": "Al 2p3/2", "atom": "Al4", "which_is": "surface Al bonded to 6 Ru and Al, and to O of the species", "atoms_like_it_with_itself": 1, "bond_lengths_ang": {"Ru": [2.54, 2.54, 2.61, 2.63, 2.63, 2.66], "Al": [2.96], "species O": [1.83]}, "height_over_the_clean_face's_outermost_heavy_atom_ang": 0.1, "binding_energy_eV": {"r²SCAN": 72.1, "RPBE": 72.17, "PBEsol": 72.14}, "shifts": [{"from": "the substrate's own line", "eV": {"r²SCAN": 0.48, "RPBE": 0.46, "PBEsol": 0.47}, "initial-state_part_in_r²SCAN_eV": 0.52, "final-state_part_in_r²SCAN_eV": -0.04}], "in_r²SCAN": {"bader_charge_without_and_with_the_hole_e": [1.93, 0.86], "correction_for_the_hole's_images_already_included_eV": 0.0}}, {"line": "Ru 3d5/2", "atom": "Ru5", "which_is": "surface Ru bonded to 6 Al and 4 Ru, and to O of the species", "atoms_like_it_with_itself": 1, "bond_lengths_ang": {"Al": [2.52, 2.54, 2.56, 2.56, 2.56, 2.61], "Ru": [2.95, 2.97, 2.98, 3.02], "species O": [2.26]}, "height_over_the_clean_face's_outermost_heavy_atom_ang": 0.0, "binding_energy_eV": {"r²SCAN": 278.68, "RPBE": 278.71, "PBEsol": 278.7}, "shifts": [{"from": "the substrate's own line", "eV": {"r²SCAN": 0.02, "RPBE": 0.0, "PBEsol": 0.02}, "initial-state_part_in_r²SCAN_eV": 0.14, "final-state_part_in_r²SCAN_eV": -0.12}], "in_r²SCAN": {"bader_charge_without_and_with_the_hole_e": [-1.44, -1.33], "correction_for_the_hole's_images_already_included_eV": 0.0}}, {"line": "Ru 3d5/2", "atom": "Ru6", "which_is": "surface Ru bonded to 6 Al and 4 Ru, and to N of the species", "atoms_like_it_with_itself": 1, "bond_lengths_ang": {"Al": [2.59, 2.6, 2.62, 2.66, 2.69, 2.69], "Ru": [2.89, 2.97, 2.98, 2.99], "species N": [1.83]}, "height_over_the_clean_face's_outermost_heavy_atom_ang": 0.1, "binding_energy_eV": {"r²SCAN": 279.5, "RPBE": 279.48, "PBEsol": 279.45}, "shifts": [{"from": "the substrate's own line", "eV": {"r²SCAN": 0.84, "RPBE": 0.77, "PBEsol": 0.77}, "initial-state_part_in_r²SCAN_eV": 0.88, "final-state_part_in_r²SCAN_eV": -0.04}], "in_r²SCAN": {"bader_charge_without_and_with_the_hole_e": [-1.02, -1.02], "correction_for_the_hole's_images_already_included_eV": 0.0}}], "agreement_of_the_functionals": {"shifts_whose_sign_they_agree_on": 5, "shifts_whose_sign_they_disagree_on": 0, "other_shifts_within_0.1_eV_of_zero_in_one_or_more": 1, "their_mean_span": "0.17 eV, or 9% of the shifts' mean size"}, "clean_face's_top_atoms'_binding_energies_in_r²SCAN_eV": ["Ru bonded to 6 Al and 4 Ru, 0.0 Å deep: 278.53", "Al bonded to 6 Ru and 4 Al, 0.0 Å deep: 71.71", "Al bonded to 8 Ru and 6 Al, 2.1 Å deep: 71.68", "Ru bonded to 8 Al and 6 Ru, 2.1 Å deep: 278.81"], "structure": {"about": "In Å, with z along the outward normal. The atoms with lines are numbered, and the rest of the species and the slab's nearest atoms follow.", "cell_ang": [[11.907, 0.0, 0.0], [-5.954, 8.42, 0.0], [0.0, 0.0, 18.0]], "atoms": ["O1 0.00 0.00 0.00", "N2 -1.46 -2.76 0.02", "Ru3 0.00 -2.25 -1.02", "Al4 1.56 -0.14 -0.95", "Ru5 0.05 1.99 -1.07", "Ru6 -2.89 -2.22 -0.99", "Al -1.51 -0.01 -1.00", "Al -1.43 -4.48 -1.03", "Al 1.49 4.05 -1.09", "Ru 3.00 -2.23 -1.05", "Ru 3.02 1.94 -1.07", "Al -1.44 2.01 -3.15", "Al 1.52 2.01 -3.16", "Al -1.42 4.10 -1.07", "Al 1.53 -4.32 -1.09", "Al -4.41 -0.12 -1.04", "Al -1.45 -2.22 -3.18", "Ru 3.01 -0.09 -3.14", "Ru 0.04 -0.12 -3.13", "Al 1.57 -2.21 -3.18", "Al -4.45 -2.21 -3.18", "Ru 0.04 -4.30 -3.12", "Al -7.39 -0.15 -1.04", "Ru -2.93 -4.30 -3.11", "Ru 0.04 4.11 -3.16", "Ru -5.87 -2.22 -1.04", "Ru -2.91 -0.12 -3.12", "Ru -2.97 2.03 -1.06"]}, "run_times": ["the ground state of a slab in VASP, in PBEsol and then RPBE and then r²SCAN (66 atoms): 659 s on 16 vCPUs (AMD EPYC).", "a core hole of a slab in VASP, in PBEsol and then RPBE and then r²SCAN, 6 runs (66 atoms): 552 to 894 s each on 16 vCPUs (AMD EPYC, Intel Xeon)."]}